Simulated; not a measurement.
{"formula": "La6FeSn2", "space_group": "P-62m", "property": "relaxed structure and formation energy", "method": {"name": "r²SCAN", "program": "dft", "known_error": "On magnetic metals in our tests, it missed measured formation enthalpies by 0.08 eV per atom and volumes by 2% on average. Its competing phases and elements may have used any of our builds. Put on one zero, their energies agreed within 0.13 meV per atom in nine of ten, but about one magnetic run in fifty ended in another state."}, "notes": ["A learned potential took the relaxation's first steps, and DFT finished it. No distortion of lower symmetry was looked for, except any that an order of spins or orbitals brings, so the crystal may be unstable against one.", "The values with spin–orbit coupling rest on a further run, with no atom moved and the spins started along c. All the others leave it out.", "The hull is built from a list of measured and predicted phases of these elements, in the same method. Most of those were relaxed by a learned potential and then loosely by DFT, which in a few left the potential's cell as it was.", "In our tests the cohesive energies of 22 transition metals missed by 0.4 eV per atom on average, and a compound carries its elements' errors in proportion.", "The states at the Fermi level are averaged over about 0.1 eV.", "A label such as La1 counts that element's sites, in the structure's order.", "The formation energy is relative to double hcp La, ferromagnetic bcc Fe and grey Sn.", "r²SCAN puts the magnetic metals Cr, Fe and Co too low in energy beside many of their compounds, so one that has been made can seem unstable, most of all where that element is among its competing phases. In our tests, the formation energies of CoSb, Co₂P, Zr₂Co, HfCo₂, FeGe, FeSi and Cr₃Si lay about 0.1 to 0.2 eV per atom above measured ones, but those of Pt's alloys with Cr or Fe (CrPt₃, FePt, FePt₃ and Fe₃Pt) lay about as far below. r²SCAN puts grey tin, the reference for Sn, about 0.1 eV per atom too far below white tin, the metal (against the real difference in Mehl et al., arXiv:2010.07168). So a metal's formation energy can be about 0.1 eV too high for each Sn atom, as our fit to measured intermetallics also finds, with a wide scatter. That changes its energy above the hull only where elemental Sn is a competing phase.", "r²SCAN can give a metal moments that are too large, or that the real one lacks, and can choose the wrong order."], "caution": "Some of these results are doubtful; see the notes after them.", "values": {"formation_energy_eV_per_atom": -0.468, "energy_above_hull_meV_per_atom": 27, "cohesive_energy_eV_per_atom": 4.33, "band_gap_eV": 0.0, "states_at_fermi_level_per_eV_per_atom": 0.63, "unenhanced_sommerfeld_coefficient_mJ_per_K2_per_mol_of_atoms": 1.48, "density_g_per_cm3": 6.54, "volume_Å3_per_atom": 31.79, "magnetic_order": "antiferromagnetic", "kind_of_order_is_decided_in_this_method": true, "net_moment_μB_per_formula_unit": 0.0, "formation_energy_with_spin_orbit_eV_per_atom": -0.469, "band_gap_with_spin_orbit_eV": 0.0, "states_at_fermi_level_with_spin_orbit_per_eV_per_atom": 0.63, "dimensions_of_bonding": 3, "is_polar": false, "nearest_neighbours_Å": {"La–Fe": 3.0, "La–Sn": 3.36}, "neighbours": {"La1": "4 Sn at 3.45 Å, 1 Fe at 3.52 Å and 6 La (2 at 3.83 and 4 at 3.86 Å)", "La2": "2 Fe at 3.00 Å, 8 La (2 at 3.15, 2 at 3.83 and 4 at 3.86 Å) and 2 Sn at 3.36 Å", "Fe": "9 La (6 at 3.00 and 3 at 3.52 Å)", "Sn": "9 La (3 at 3.36 and 6 at 3.45 Å) [tricapped trigonal prism]"}, "lowest_mixture_of_other_formulas": [{"formula": "La3Sn", "space_group": "Pm-3m", "share_of_atoms": 0.889, "formation_energy_eV_per_atom": -0.556, "structure_is_from": "the Materials Project"}, {"formula": "Fe", "share_of_atoms": 0.111}], "energy_above_that_mixture_meV_per_atom": 27}, "structure": {"cell": {"a": 8.332, "c": 4.758}, "sites": [["La", "3f", 0.4219, 0, 0], ["La", "3g", 0.7815, 0, 0.5], ["Fe", "1a", 0, 0, 0], ["Sn", "2d", "1/3", "2/3", 0.5]], "relaxed_in": "r²SCAN", "before_relaxation": {"source": "a calculated one from the Alexandria database", "space_group": "P-62m", "cell": {"a": 8.436, "c": 4.529}, "sites": [["La", "3f", 0.4192, 0, 0], ["La", "3g", 0.7758, 0, 0.5], ["Fe", "1a", 0, 0, 0], ["Sn", "2d", "1/3", "2/3", 0.5]]}}, "notes_on_the_results": {"notes": ["Another structure of this formula, one from Alexandria in space group Fm-3m, lies 3 meV per atom above the crystal, which counts as a tie, and its volume is about 3% smaller.", "In its magnetic order, a distortion shifts atoms by up to 0.01 Å, which is averaged out in the structure that is given."]}, "run_times": {"relaxation_and_ground_state": ["The learned potential PET-OMat, first guess at the structure, which DFT may not use (9 atoms): 9 s on 4 vCPUs (Intel Xeon).", "r²SCAN single point, 6 runs (9 atoms): from 32 s (200 k-points, light settings) to 4.0 min (396 k-points, spin-polarised) on 4 vCPUs (Intel Xeon), summing to 9.9 min.", "r²SCAN single point, 5 runs (18 atoms, spin-polarised): from 24 s (100 k-points, light settings) to 2.4 min (180 k-points) on 16 vCPUs (Intel Xeon), summing to 6.5 min.", "r²SCAN relaxation, 3 runs (spin-polarised): from 53 s (9 atoms, 200 k-points, 4 steps) to 63 s (9 atoms, 225 k-points, 6 steps) on 16 vCPUs (Intel Xeon), summing to 2.9 min.", "r²SCAN single point with band energies (18 atoms, 180 k-points, bands at 72 k-points, spin-polarised): 4.0 min on 16 vCPUs (Intel Xeon).", "r²SCAN single point with density of states (18 atoms, 32 k-points, 256-point k-mesh for the density of states, spin-polarised): 36 s on 16 vCPUs (AMD EPYC).", "r²SCAN+SOC single point with density of states (18 atoms, 32 k-points, 256-point k-mesh for the density of states): 89 s on 16 vCPUs (AMD EPYC).", "Together these used 4.8 vCPU-hours."]}}